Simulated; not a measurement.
{"formula": "BaZnPF", "space_group": "P4/nmm", "property": "Seebeck coefficient against doping and temperature", "of": {"carriers": "electrons"}, "method": {"name": "Boltzmann equation at a constant relaxation time, on r²SCAN's bands with spin–orbit coupling", "program": "The DFT code and BoltzTraP2 26.3.1", "known_error": "In our tests on 18 doped crystals with gaps under 1 eV in r²SCAN, it missed 76 measured coefficients by 24 μV/K in the median, and nine in ten by under 100. Our checks add no k-points between the lines that a note describes, so a value can occasionally be off by several times what they show, above all where many bands cross near an edge, as in a supercell."}, "notes": ["Each mass is that of one parabolic band with as many electrons and the same conductivity or Seebeck coefficient. Those are of the electrons alone, and count the undoped crystal's own among them.", "While one sign of carrier conducts, the coefficient depends on how the relaxation time changes with energy, and not on its length. The second set of values has scattering in proportion to the density of states, which in doped crystals missed measurements by more, nearly always falling short, and sometimes had the wrong sign.", "The highest power factor is sought among the dopings of 10¹⁷ to 10²¹ per cm³ that give the coefficient the carriers' own sign, and leave the Fermi level within 0.5 eV of the gap.", "Doping only moves the Fermi level in the static crystal's bands, which is crude at 10²¹ per cm³. Phonon drag and polarons are left out, and whether the crystal can be so doped or so heated isn't calculated."], "caution": "Some of these results are doubtful; see the notes after them.", "values": {"net_doping_per_cm3": [1e+18, 1e+19, 1e+20, 1e+21], "seebeck_coefficient_microvolt_per_K": {"300 K": [-382, -195, -55, null], "600 K": [-466, -275, -98, null], "900 K": [-284, -310, -130, null]}, "seebeck_coefficient_with_scattering_by_density_of_states_microvolt_per_K": {"300 K": [-328, -147, -46, null], "600 K": [-425, -235, -81, null], "900 K": [-404, -282, -109, null]}, "seebeck_coefficient_by_axis_microvolt_per_K": {"a": {"300 K": [-383, -196, -55, null], "600 K": [-468, -276, -99, null], "900 K": [-282, -311, -131, null]}, "c": {"300 K": [-350, -158, -13, null], "600 K": [-415, -218, -43, null], "900 K": [-392, -255, -73, null]}}, "conductivity_over_relaxation_time_1e18_per_ohm_m_s": {"300 K": [0.11, 1.1, 9.7, null], "600 K": [0.1, 1.0, 9.4, null], "900 K": [0.21, 0.98, 9.0, null]}, "conductivity_over_relaxation_time_by_axis_1e18_per_ohm_m_s": {"a": {"300 K": [0.16, 1.5, 14, null], "600 K": [0.15, 1.5, 14, null], "900 K": [0.31, 1.4, 13, null]}, "c": {"300 K": [0.011, 0.1, 0.39, null], "600 K": [0.0076, 0.07, 0.35, null], "900 K": [0.01, 0.052, 0.31, null]}}, "undoped_seebeck_coefficient_microvolt_per_K": {"600 K": -263, "900 K": -167}, "undoped_seebeck_coefficient_with_scattering_by_density_of_states_microvolt_per_K": {"600 K": -593, "900 K": -412}, "undoped_seebeck_coefficient_by_axis_microvolt_per_K": {"a": {"600 K": -256, "900 K": -163}, "c": {"600 K": -629, "900 K": -416}}, "undoped_conductivity_over_relaxation_time_1e18_per_ohm_m_s": {"600 K": 0.01, "900 K": 0.17}, "undoped_conductivity_over_relaxation_time_by_axis_1e18_per_ohm_m_s": {"a": {"600 K": 0.015, "900 K": 0.25}, "c": {"600 K": 0.00056, "900 K": 0.0069}}, "undoped_carriers_of_each_sign_per_cm3": {"600 K": 7.3e+16, "900 K": 1.3e+18}, "fermi_level_above_the_conduction_band_bottom_eV": {"300 K": [-0.05, 0.02, 0.17, null], "600 K": [-0.15, -0.03, 0.16, null], "900 K": [-0.23, -0.09, 0.15, null]}, "conductivity_mass_in_electron_masses": {"300 K": [0.26, 0.27, 0.29, null], "600 K": [0.28, 0.28, 0.3, null], "900 K": [0.29, 0.29, 0.31, null]}, "seebeck_mass_in_electron_masses": {"300 K": [0.42, 0.43, 0.4, null], "600 K": [0.42, 0.42, 0.38, null], "900 K": [0.39, 0.39, 0.36, null]}, "highest_power_factor_over_relaxation_time_1e10_W_per_m_K2_s": {"300 K": 4.6, "600 K": 11, "900 K": 16}, "doping_at_that_power_factor_per_cm3": {"300 K": 3e+19, "600 K": 4e+19, "900 K": 6e+19}, "seebeck_coefficient_at_that_power_factor_microvolt_per_K": {"300 K": -130, "600 K": -156, "900 K": -166}, "gap_of_these_bands_eV": 0.7}, "structure": {"origin_choice": 2, "cell": {"a": 4.141, "c": 9.497}, "sites": [["Ba", "2c", 0.25, 0.25, 0.3312], ["Zn", "2a", 0.75, 0.25, 0], ["P", "2c", 0.25, 0.25, 0.8531], ["F", "2b", 0.75, 0.25, 0.5]], "relaxed_in": "r²SCAN", "starting_structure": "a measured one from the Crystallography Open Database"}, "ground_state": {"method": "r²SCAN", "program": "dft", "energy_above_hull_meV_per_atom": 0, "magnetic_order": "none"}, "notes_on_the_results": {"notes": ["The undoped crystal's own electrons and holes change the coefficient by 10 μV/K or more up to 10¹⁸ per cm³ at 900 K, and the second set's often at heavier doping and lower temperature too. Those values hang on the gap, and on giving electrons and holes the same relaxation time. r²SCAN usually makes a gap too narrow. HSE06 gives these bands a gap of 1.19 eV.", "The bands have a gap of 0.70 eV, against a gap of 0.72 eV without spin–orbit coupling.", "Within 0.3 eV of their bottom, the conduction bands have minima at Γ (one valley).", "The sums count the calculated bands' states within 1.2 eV of the band edges, with BoltzTraP2's limit on the Fermi function's argument (fd._FD_XMAX) set to 60. For the second set, our script finds the mean squared velocity at each energy in bins of 0.005 meV, on up to eight randomly shifted k-meshes.", "BoltzTraP2 interpolated the bands from 501 k-points that symmetry leaves distinct, and misses further points near the edges by about 1 meV. The crystal's lattice planes lie up to 9.5 Å apart, so each k-point near a band edge was put on a line of 16 across the zone, at right angles to those planes. As a check, the sums were repeated with lines of half as many, and with a Fourier series that is smoother from one line to the next, each time with other random shifts. That changes the given tables of Seebeck coefficients and conductivities by 1% or less, with a coefficient's size taken as at least 86 μV/K and at most 500.", "The undoped values hang on the gap, and the coefficient above all on the assumption that electrons and holes have the same relaxation time. At 600 K they hold only for a perfect crystal, since a real one's defects can outnumber so few carriers. At 300 K so few carriers cross the gap that they aren't given.", "A null Seebeck coefficient at one doping is where the Fermi level would lie over 0.5 eV beyond the gap, which wasn't calculated.", "The values without an axis are for grains of all orientations side by side. It can conduct under 5% as well along c as it does at best, so the coefficient there is of little use, and a few carriers of the other sign can set it.", "The remaining notes are on the crystal's structure and ground state.", "At its size, the gap in r²SCAN is typically 20 to 40% too narrow, by our tests, and can be under half the real one."]}, "run_times": {"this_property": ["r²SCAN+SOC single point with band energies, 3 runs (8 atoms, 100 k-points): from 10 s (bands at 40 k-points) to 19 s (bands at 136 k-points) on 16 vCPUs (AMD EPYC), summing to 40 s.", "r²SCAN+SOC single point with band energies, 2 runs (8 atoms, 100 k-points): 78 s (bands at 145 k-points) and 1.9 min (bands at 144 k-points) on 4 vCPUs (Intel Xeon).", "BoltzTraP2, band interpolation and Boltzmann transport, 3 runs (8 atoms, 6 bands): from 9 s (272 irreducible k-points) to 10 s (501 irreducible k-points) on 4 vCPUs (AMD EPYC), summing to 28 s.", "BoltzTraP2, band interpolation and search for valleys (8 atoms, 6 bands, 218 irreducible k-points): 3 s on 4 vCPUs (AMD EPYC).", "Together these used 26 vCPU-minutes."]}}